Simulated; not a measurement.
{"formula": "Hf2NiAl8", "space_group": "P4/mmm", "property": "electric field gradients and quadrupole couplings", "method": {"name": "r²SCAN", "program": "our DFT code", "known_error": "In our tests on 74 crystals, 83 quadrupole couplings of various elements lay typically 10% from the measured ones, and within 25% four times in five, though small ones can be far off."}, "notes": ["The gradients are for atoms at rest. Vzz is the tensor's principal value of largest size. A coupling is the size of eQVzz/h, for the isotope's tabulated quadrupole moment Q (Stone, IAEA, INDC(NDS)-0833, 2021). A site's number counts its element's sites in the structure's order.", "Spin–orbit coupling is left out, which can move the gradients at and beside Hf. In our tests it moved some heavy elements' by next to nothing, and Bi's in Bi₂Se₃ by over half.", "The gradient at Ni is less sure than the known error says. In our repeats of gradients over 0.3 × 10²¹ V/m² that passed our other checks, our DFT code's and VASP's sizes differed by over a quarter at 17 of 48 sites of Ni and 12 of 44 of Ir, against 4% of all others."], "caution": "Some of these results are doubtful; see the notes after them.", "values": {"sites": {"Hf": {"Vzz_1e21_V_per_m2": -3.3, "asymmetry": 0.0, "isotope": "177Hf", "quadrupole_coupling_size_MHz": 269, "highest_NQR_line_MHz": 57.5}, "Ni": {"Vzz_1e21_V_per_m2": 2.21, "asymmetry": 0.0, "isotope": "61Ni", "quadrupole_coupling_size_MHz": 8.67, "highest_NQR_line_MHz": 4.33}, "Al1": {"Vzz_1e21_V_per_m2": 2.83, "asymmetry": 0.01, "Vzz_axis": "at right angles to c", "isotope": "27Al", "quadrupole_coupling_size_MHz": 10.0, "highest_NQR_line_MHz": 3.01}, "Al2": {"Vzz_1e21_V_per_m2": 1.9, "asymmetry": 0.0, "Vzz_axis": "along c", "isotope": "27Al", "quadrupole_coupling_size_MHz": 6.75, "highest_NQR_line_MHz": 2.02}, "Al3": {"Vzz_1e21_V_per_m2": 3.41, "asymmetry": 0.31, "Vzz_axis": "at right angles to c", "isotope": "27Al", "quadrupole_coupling_size_MHz": 12.1, "highest_NQR_line_MHz": 3.56}}}, "structure": {"cell": {"a": 4.08, "c": 10.712}, "sites": [["Hf", "2g", 0, 0, 0.3144], ["Ni", "1a", 0, 0, 0], ["Al", "2e", 0, 0.5, 0.5], ["Al", "2h", 0.5, 0.5, 0.3075], ["Al", "4i", 0, 0.5, 0.1231]], "relaxed_in": "r²SCAN", "starting_structure": "a calculated one from the Alexandria database"}, "ground_state": {"method": "r²SCAN", "program": "our DFT code", "energy_above_hull_meV_per_atom": 26, "magnetic_order": "none"}, "notes_on_the_results": {"notes": ["By Löwdin's projections, Al1's p orbital along the axis of Vzz holds 0.62 electrons, and the two across it 0.78 each on average; Al2's p orbital along the axis of Vzz holds 0.67 electrons, and the two across it 0.77 each on average; Al3's p orbital along the axis of Vzz holds 0.61 electrons, and the two across it 0.81 each on average. These counts move charge from anions to cations, so they compare only between sites with like neighbours, and to about 0.03 electron. In our tests such counts followed large changes of a gradient, but not always those of about 10%.", "At Hf and Ni, a coarser mesh of k-points may change the gradient by up to a quarter, or by 0.04 × 10²¹ V/m² where it is small."]}, "run_times": {"this_property": ["Our DFT code, r²SCAN single point with electric field gradients, 2 runs (11 atoms): 17 s (486 k-points) and 22 s (968 k-points) on 4 vCPUs (AMD EPYC).", "Our DFT code, r²SCAN single point (11 atoms, 486 k-points): 25 s on 4 vCPUs (AMD EPYC).", "Together these used 4.3 vCPU-minutes."]}}